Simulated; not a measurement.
{"formula": "C8H6ClI", "space_group": "P1", "property": "orbital make-up of the electronic states", "method": {"name": "r²SCAN+rVV10, with Löwdin's projections of the states", "program": "our DFT code", "known_error": "In our tests on 61 crystals, our DFT code and VASP agreed within 0.05 eV on a centre and 1 point on a share nine times in ten, but another choice of orbitals often changes a share by 10 to 60% of itself, and typically moves a centre by 0.1 eV, or by 0.3 for an early metal's d and 0.7 for a metal's p."}, "notes": ["Our DFT code projects the states on free atoms' orbitals, made orthogonal by Löwdin's method, and our own script averages over energy, so counts and shares are approximate.", "A shell's centre is the mean energy of the middle 80% of its filled states, over all its element's atoms, and its marks are the means around their 10% and 90% points. Its count includes its share of the bonds, so a formally empty shell has one too.", "Energies are from the valence-band top, and states are counted down to −12 eV, or −17 for C 2p, I 5p and Cl 3p. A shell may have gaps between its marks, so its centre is a mean and needn't be a level. Weight in a distant band can pull a mark far out, and the centre too.", "The shares of the highest filled and the lowest empty state are means over any states that are degenerate with them. Those within 0.3 eV can differ, since a flatter band nearby can outweigh that state.", "The rest of the states lies in shells that aren't named, such as most elements' outer s, or in no orbital, as between the atoms.", "These states are calculated without spin–orbit coupling, which would split I 5p.", "The remaining notes are on the crystal's structure and ground state.", "In a crystal of molecules, the gap in r²SCAN+rVV10 was typically 35 to 45% narrower than by G₀W₀ in our tests."], "structure": {"cell": {"a": 7.179, "b": 7.216, "c": 15.743, "alpha": 91.79, "beta": 92.43, "gamma": 100.28}, "sites": [["C", "1a", 0, 0, 0], ["C", "1a", 0.0038, 0.3545, 0.1029], ["C", "1a", 0.0037, 0.9284, 0.6407], ["C", "1a", 0.0298, 0.9809, 0.4669], ["C", "1a", 0.1681, 0.9, 0.6011], ["C", "1a", 0.1776, 0.9261, 0.5135], ["C", "1a", 0.3307, 0.8497, 0.648], ["C", "1a", 0.3573, 0.8669, 0.7326], ["C", "1a", 0.3683, 0.3736, 0.5747], ["C", "1a", 0.3758, 0.9554, 0.2285], ["C", "1a", 0.3949, 0.9734, 0.1415], ["C", "1a", 0.3928, 0.4569, 0.4965], ["C", "1a", 0.4062, 0.794, 0.2684], ["C", "1a", 0.4467, 0.8274, 0.0941], ["C", "1a", 0.4569, 0.6484, 0.2202], ["C", "1a", 0.477, 0.6618, 0.1324], ["C", "1a", 0.4993, 0.4771, -0.0003], ["C", "1a", 0.523, 0.5012, 0.0841], ["C", "1a", 0.5255, 0.371, 0.6283], ["C", "1a", 0.5714, 0.5377, 0.4715], ["C", "1a", 0.7081, 0.4502, 0.605], ["C", "1a", 0.7276, 0.5335, 0.526], ["C", "1a", 0.8375, 0.3154, 0.2596], ["C", "1a", 0.842, 0.1578, 0.2074], ["C", "1a", 0.8548, 0.9822, 0.5949], ["C", "1a", 0.8786, 0.4441, 0.6579], ["C", "1a", 0.8803, 0.369, 0.7342], ["C", "1a", 0.8688, 1.0068, 0.508], ["C", "1a", 0.9184, 0.4915, 0.2325], ["C", "1a", 0.925, 0.174, 0.1283], ["C", "1a", 0.93, 0.0028, 0.0771], ["C", "1a", 1.0017, 0.5128, 0.1545], ["H", "1a", 0.0568, 0.1241, 0.9661], ["H", "1a", 0.066, 0.6512, 0.1349], ["H", "1a", 0.0699, 0.3732, 0.0424], ["H", "1a", 0.0402, 1.0049, 0.3996], ["H", "1a", 0.2609, 0.9181, 0.7748], ["H", "1a", 0.2281, 0.31, 0.5928], ["H", "1a", 0.3042, 0.9063, 0.4819], ["H", "1a", 0.3713, 0.1007, 0.1115], ["H", "1a", 0.3887, 0.7821, 0.3361], ["H", "1a", 0.4358, 0.8, 0.6097], ["H", "1a", 0.4662, 0.8446, 0.0268], ["H", "1a", 0.4456, 0.5743, 0.9581], ["H", "1a", 0.4784, 0.5206, 0.2507], ["H", "1a", 0.5042, 0.3047, 0.6889], ["H", "1a", 0.5751, 0.395, 0.1213], ["H", "1a", 0.5892, 0.6018, 0.4104], ["H", "1a", 0.7555, 0.309, 0.7669], ["H", "1a", 0.7279, 1.0029, 0.6258], ["H", "1a", 0.774, 0.3015, 0.3207], ["H", "1a", 0.7815, 0.0193, 0.2285], ["H", "1a", 0.8677, 0.5945, 0.5064], ["H", "1a", 0.8729, 0.8713, 0.1061], ["H", "1a", 1.0116, 0.503, 0.6304], ["H", "1a", 0.9893, 0.9046, 0.7079], ["I", "1a", 0.023, 0.7532, 0.9318], ["I", "1a", 0.1295, 0.3399, 0.8016], ["I", "1a", 0.5616, 0.2421, 0.9335], ["I", "1a", 0.5939, 0.8013, 0.7986], ["Cl", "1a", 0.1958, 0.4611, 0.4291], ["Cl", "1a", 0.318, 0.1404, 0.289], ["Cl", "1a", 0.678, 0.0634, 0.4492], ["Cl", "1a", 0.9175, 0.6895, 0.298]], "relaxed_in": "r²SCAN+rVV10", "starting_structure": "a measured one from the Crystallography Open Database"}, "values": {"filled_shells": {"C 2p": {"electrons_per_atom": 3.1, "centre_eV": null, "lower_mark_eV": null, "upper_mark_eV": -1.2}, "H 1s": {"electrons_per_atom": 0.7, "centre_eV": -6.13, "lower_mark_eV": -10.0, "upper_mark_eV": -3.4}, "I 5p": {"electrons_per_atom": 5.0, "centre_eV": -2.06, "lower_mark_eV": -4.9, "upper_mark_eV": -0.8}, "Cl 3p": {"electrons_per_atom": 5.1, "centre_eV": -3.49, "lower_mark_eV": -6.9, "upper_mark_eV": -1.8}}, "shares_within_0.3_eV_of_the_valence_band_top_percent": {"C 2p": 68, "I 5p": 21, "Cl 3p": 9, "the rest": 1}, "shares_within_0.3_eV_of_the_conduction_band_bottom_percent": {"C 2p": 87, "I 5p": 3, "Cl 3p": 2, "H 1s": 1, "the rest": 7}, "shares_of_the_highest_filled_state_percent": {"C 2p": 68, "I 5p": 19, "Cl 3p": 12, "the rest": 1}, "shares_of_the_lowest_empty_state_percent": {"C 2p": 85, "I 5p": 4, "Cl 3p": 2, "H 1s": 1, "the rest": 9}}, "ground_state": {"method": "r²SCAN+rVV10", "program": "our DFT code", "energy_above_hull_meV_per_atom": 210, "magnetic_order": "none"}, "notes_on_the_results": {"notes": ["Part of C 2p lies far down, among the s bands, which pull its lower mark down to −12.0 eV, and can pull its centre too, which comes out at −5.48 eV, so neither is given as a value.", "The remaining notes are on the crystal's structure and ground state.", "Its volume ends 8% smaller than in the measured structure from which it began. The calculation leaves out thermal and zero-point expansion."]}, "run_times": {"this_property": ["Our DFT code, r²SCAN+rVV10 single point with density of states (64 atoms, 48 k-points, 256-point k-mesh for the density of states): 13 min on 16 vCPUs (Intel Xeon)."]}}